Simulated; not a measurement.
{"formula": "FrNiCl3", "space_group": "P6_3/mmc", "property": "Bader charges", "method": {"name": "r²SCAN+U+rVV10 (U = 2.4 eV on Ni), with Bader's analysis of the density", "program": "our DFT code", "known_error": "In our tests on over 100 crystals, our DFT code's and VASP's mean charges of an element differed by 0.01 e in the median, and by about 0.3 e at most, in perchlorates, where our DFT code's match a calculation with all the electrons."}, "notes": ["A Bader charge is not an oxidation state: in a salt it's usually smaller, and in an alloy it also counts how the atoms share the space.", "Our own script averages the atoms' charges, and gives any maximum of the density on a bond between two like atoms of a non-metal or metalloid to those atoms.", "The values leave out spin–orbit coupling.", "The remaining notes are on the crystal's structure and ground state.", "Nearly all the compounds of Fr from which the hull is built are copies of like elements' compounds, so a missing competing phase is likelier than usual.", "In our tests on five chlorides and bromides, the gap in r²SCAN with a U was up to 1.5 eV too narrow.", "r²SCAN+U+rVV10 can choose the wrong magnetic order, or give one to a crystal that really has none."], "values": {"mean_charges_e": {"Fr": 0.89, "Ni": 1.16, "Cl": -0.69}, "mean_basin_volumes_Å3": {"Fr": 39.8, "Ni": 10.0, "Cl": 28.2}}, "structure": {"cell": {"a": 7.231, "c": 5.932}, "sites": [["Fr", "2c", "1/3", "2/3", 0.25], ["Ni", "2a", 0, 0, 0], ["Cl", "6h", 0.8476, 0.6952, 0.25]], "relaxed_in": "r²SCAN+U+rVV10 (U = 2.4 eV on Ni)", "starting_structure": "a guess, made by putting other elements into another crystal's structure, with its cell estimated from like compounds, by learned potentials and a fit to DFT's volumes"}, "ground_state": {"method": "r²SCAN+U+rVV10", "program": "our DFT code", "energy_above_hull_meV_per_atom": 0, "magnetic_order": "antiferromagnetic"}, "run_times": {"this_property": ["Our DFT code, r²SCAN+U+rVV10 single point with Bader charges (20 atoms, 126 k-points, spin-polarised): 61 s on 16 vCPUs (Intel Xeon)."]}}